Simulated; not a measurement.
{"formula": "YCo3O6", "space_group": "C2/m", "property": "point defect", "of": {"defect": "O vacancy", "site": ["O", "8j", 0.2319, 0.3345, 0.6928]}, "method": {"name": "HSE06 supercell at one k-point, with the atoms held where r²SCAN left them after a search in PBEsol, and corrected for its size", "program": "VASP 6.6.1, with our DFT code for the band gap and the permittivities, and pydefect 0.10.1 for the correction", "known_error": "Seven anion vacancies' levels were 0.5 eV from measured ones on average."}, "notes": ["Charges from +2 to −2 were calculated, in a supercell of 80 atoms whose images lie 9.8 Å apart. There, at one mean-value k-point, away from Γ, VASP relaxed twelve defect structures with PBEsol, and then, with r²SCAN, the best at each charge that the defect held. A relaxation stops, often at its first step in the second functional, once it is predicted to gain under 4 meV more in the first or 8 meV in the second, and that gain is counted. One that runs out of steps may have up to 50 meV left. The size correction (after Kumagai and Oba) uses a static permittivity of 11.2 to 11.6 by axis. Of two sites it is on the one that is lowest at a charge of +2, by 0.05 eV in PBEsol. Its other charges were started only there, and on another site its levels may differ.", "HSE06 may make the gap of a non-magnetic compound of Co far too wide, as it does pyrite's by over 1 eV, so levels may lie nearer one edge or both than is given.", "The remaining notes are on the crystal's structure and ground state.", "The gap in r²SCAN is typically 20 to 30% too narrow, by our tests."], "caution": "Some of these results are doubtful; see the notes after them.", "structure": {"cell": {"a": 4.881, "b": 8.448, "c": 5.452, "beta": 107.28}, "sites": [["Y", "2a", 0, 0, 0], ["Co", "2d", 0, 0.5, 0.5], ["Co", "4h", 0, 0.1682, 0.5], ["O", "4i", 0.2277, 0, 0.6907], ["O", "8j", 0.2319, 0.3345, 0.6928]], "relaxed_in": "r²SCAN", "starting_structure": "a guess, made by putting other elements into another crystal's structure, and relaxing or resizing it with learned potentials"}, "values": {"host_band_gap_eV": 4.17, "stable_charges": [1, 0, -1, -2], "transition_levels": [{"charges": "+1/0", "above_valence_band_eV": 1.5, "below_conduction_band_eV": 2.67}, {"charges": "0/-1", "above_valence_band_eV": 2.37, "below_conduction_band_eV": 1.8}, {"charges": "-1/-2", "above_valence_band_eV": 3.55, "below_conduction_band_eV": 0.62}]}, "ground_state": {"method": "r²SCAN", "program": "our DFT code", "energy_above_hull_meV_per_atom": 5, "magnetic_order": "none"}, "notes_on_the_results": {"notes": ["VASP then ran HSE06 on four of the defect's structures and on the perfect cell, with the atoms held. Those are the states that were stable in r²SCAN or might become so, and the hybrid hasn't tested any other charge. The valence-band top is the perfect cell's highest level, moved by r²SCAN's step from its k-point to the true top, and the gap of 4.2 eV is HSE06's by our DFT code.", "As the Fermi level rises through the gap, the defect's charge goes from +1 to 0, then −1, then −2. (+1/0) lies 1.50 eV above the valence-band top and 2.67 eV below the conduction-band bottom. (0/−1) lies 2.37 eV above the valence-band top and 1.80 eV below the conduction-band bottom. (−1/−2) lies 3.55 eV above the valence-band top and 0.62 eV below the conduction-band bottom.", "Counting from the valence-band top, the study from r²SCAN's energies, in the same gap, has (+1/0) at 1.63 eV; (0/−1) at 3.02 eV; (−1/−2) at 3.59 eV.", "At a charge of +1, with one unpaired electron and 76% of the atoms' spin on three Co, its 3 nearest Co (at first 1.91 Å away) move about 0.05 Å inwards, and its nearest Y (at first 2.27 Å away) moves about 0.15 Å outwards. At a charge of 0, its 3 nearest Co (at first 1.91 Å away) move about 0.05 Å inwards, and its nearest Y (at first 2.27 Å away) moves about 0.05 Å outwards. At a charge of −1, with one unpaired electron and 87% of the atoms' spin on three Co, its 3 nearest Co (at first 1.91 Å away) move about 0.05 Å inwards, and its nearest Y (at first 2.27 Å away) moves by under 0.05 Å on average. At a charge of −2, with two unpaired electrons and 85% of the atoms' spin on three Co, its 3 nearest Co (at first 1.91 Å away) move about 0.1 Å inwards, and its nearest Y (at first 2.27 Å away) moves about 0.05 Å inwards.", "At a charge of +1, HSE06 leaves a force of 1.3 eV/Å, net of any in the perfect cell, on an atom, so that state might gain up to some tenths of an eV by relaxing.", "Each charge's spin was chosen at a k-point that splits degenerate levels, and in PBEsol unless another came close there, so a higher one may be the true one. The host's Co may turn high-spin beside a defect, which wasn't sought, so lower states may have been missed.", "In r²SCAN another spin lay about as low at a charge of −2. The hybrid wasn't run with that spin, so such a charge may be more stable than it seems here."]}, "run_times": {"this_property": ["Our DFT code, r²SCAN single point (10 atoms, 100 k-points): 6 s on 4 vCPUs (Intel Xeon).", "Our DFT code, HSE06 single point with band energies (10 atoms, 100 k-points, bands at 9 k-points): 79 s on 16 vCPUs (Intel Xeon).", "Our DFT code, r²SCAN single point with band energies (10 atoms, 180 k-points, bands at 4 k-points): 9 s on 4 vCPUs (Intel Xeon).", "Our DFT code, r²SCAN DFPT Γ-point phonons, permittivity and Born charges with their ground state (10 atoms, 180 k-points, further k-points of its own for the field's response): 33 s on 16 vCPUs (Intel Xeon).", "pydefect, finite-size charge corrections, 18 runs: 1 to 3 s each on 4 vCPUs, summing to 39 s.", "Its runs, timed or not, include those on the perfect crystal, and the semilocal search for the defect's structures."]}}